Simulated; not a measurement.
{"formula": "Sr2Ir3AgSn4", "space_group": "P-4m2", "property": "optical response and colour of a metal", "method": {"name": "r²SCAN", "program": "dft", "known_error": "In our tests on 21 metals, its reflectance near 633 nm missed the measured one by 4 percentage points in the median, but by 19 to 28 in copper, TiN and AuAl₂, and in an earlier test by 38 in VN."}, "notes": ["The spectrum is that of independent particles, without local fields or spin–orbit coupling. The free electrons' damping isn't calculated, but taken as 0.1 eV. The transitions between bands are smeared by 0.1 eV, and their lifetimes, which would smooth peaks and dips, are left out.", "A reflectance is a flat surface's at normal incidence, and the colour is that of its mirror reflection in daylight. They and ε are means over polarisations. The film is free-standing and has that mean ε, and the sunlight is AM1.5G. The sphere is far smaller than the wavelength, and a value for a range is a mean over photon energy.", "The lowest plasmon is taken as the first energy at which ε₁ rises through zero with an ε₂ under 2, or under 5 if that zero is sharp. The strongest peak of energy loss can lie far higher. Over 8 eV ε₁ often grazes zero, so the plasmon can be many eV wide, and another zero could have counted. Its energy hasn't been tested against measurement."], "structure": {"cell": {"a": 4.621, "c": 10.761}, "sites": [["Sr", "2g", 0, 0.5, 0.25], ["Ir", "1a", 0, 0, 0], ["Ir", "2g", 0, 0.5, 0.6257], ["Ag", "1b", 0.5, 0.5, 0], ["Sn", "1c", 0.5, 0.5, 0.5], ["Sn", "1d", 0, 0, 0.5], ["Sn", "2g", 0, 0.5, 0.8686]], "relaxed_in": "r²SCAN", "starting_structure": "a calculated one from the Alexandria database"}, "values": {"unscreened_plasma_energy_of_free_electrons_eV": 3.76, "least_unscreened_plasma_energy_over_polarisations_eV": 2.62, "polarisation_of_plasmon_and_onset": "across c", "lowest_plasmon_eV": 12.46, "interband_onset_eV": null, "reflectance_percent": {"450 nm": 43, "550 nm": 55, "633 nm": 58, "650 nm": 60}, "permittivity_at_633_nm": {"ε1": -6.1, "ε2": 11}, "interband_ε2": {"0.5 eV": 84, "0.75 eV": 56, "1 eV": 36, "1.25 eV": 26, "1.5 eV": 18, "2 eV": 11, "3 eV": 8.0, "5 eV": 6.5}, "plasmonic_quality_−ε1/ε2_at_633_nm": 0.56, "colour_CIELAB": {"L*": 79, "a*": -1, "b*": 11, "C*": 11}, "sunlight_absorbed_by_an_opaque_piece_percent": 37, "daylight_through_a_10_nm_film_percent": 40, "width_of_hyperbolic_range_eV": 0.0, "absorption_of_a_small_sphere_in_water_um2_per_um3": {"400 to 700 nm": 28, "700 to 1350 nm": 5.5}, "mean_interband_ε2_from_800_to_2500_nm": 41}, "ground_state": {"method": "r²SCAN", "program": "dft", "energy_above_hull_meV_per_atom": 45, "magnetic_order": "none"}, "notes_on_the_results": {"notes": ["The free electrons' plasma energy is 3.76 eV (4.2 across c and 2.6 along c). The plasmon is given for light polarised across c, where the crystal conducts best. That polarisation's ε₁ first rises through zero at 2.67 eV, but with an ε₂ of 8.0 that is too damped to count as a plasmon. The lowest zero that is sharp, or has little loss, is the plasmon at 12.46 eV.", "Up to 8 eV, the mean ε₂ of the transitions between bands has a local peak of 6.7 at 5.9 eV. For light polarised across c, the ε₂ of the transitions between bands is already over 1 at 0.3 eV, the lowest energy that is looked at, so no onset is given. A clear window, in which it stays under 1 just above the plasmon, is looked for only where the plasmon lies under 5 eV.", "At 633 nm, depending on the polarisation, it reflects 55% across c and 64% along c, a contrast of 10 points by the unrounded values.", "Between 0.5 and 5 eV, a small sphere of it in water absorbs with its most prominent peak at 3.52 eV, where its cross-section for each volume is 56 μm² per μm³ and ε is −1.0 + 5.1i for the polarisation that absorbs most. The sphere's plasmon needs ε₁ near −3.5 and a small ε₂.", "From 6.81 eV to 7.02 eV, ε₁ is negative for one polarisation and positive for another, and that is the widest of several such stretches. But to count as hyperbolic it has to be larger in size than ε₂ in both, and no such range is 0.05 eV wide. Within that stretch it comes nearest at 6.91 eV, where ε is −0.45 + 6.9i across c and 0.34 + 5.8i along c."]}, "run_times": {"this_property": ["r²SCAN single point with independent-particle optics (10 atoms, 256 k-points, 128-point k-mesh for the optics, 167 bands, k·p interpolation between the k-points): 2.9 min on 4 vCPUs (AMD EPYC)."]}}